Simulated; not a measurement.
{"formula": "Sc3Co2Cu", "space_group": "P4/mmm", "property": "magnetic ordering temperature, exchange couplings and magnons", "method": {"name": "r²SCAN linear response, with a classical Monte Carlo", "program": "The DFT code and UppASD 6.0.2"}, "notes": ["The spins are turned slightly, with all the electrons free to relax, and the energy is mapped on E = −Σ J e·e over pairs of unit vectors, so a positive J favours parallel spins.", "The Curie–Weiss temperature is much rougher than an ordering temperature, and can have the wrong sign where couplings compete.", "A coupling's neighbours are the number of such pairs that an atom of its first site has, on average.", "An element's sites are numbered as they come in the structure.", "The remaining notes are on the crystal's structure and ground state.", "r²SCAN can give a metal moments that are too large, or that the real one lacks, and can choose the wrong order."], "caution": "Some of these results are doubtful; see the notes after them.", "values": {"curie_temperature_K": 574, "mean_field_temperature_K": 755, "curie_weiss_temperature_K": 755, "model_keeps_the_order": true, "magnon_bandwidth_meV": 557, "mean_spins_by_hirshfeld_partitioning_μB": {"Co": 1.11}, "chief_couplings": [{"pair": "Co–Co", "distance_Å": 3.19, "neighbours": 5, "J_meV": 29.0}, {"pair": "Co–Co", "distance_Å": 4.51, "neighbours": 4, "J_meV": 1.4}, {"pair": "Co–Co", "distance_Å": 4.51, "neighbours": 4, "J_meV": -0.2}, {"pair": "Co–Co", "distance_Å": 5.53, "neighbours": 4, "J_meV": -1.5}, {"pair": "Co–Co", "distance_Å": 6.31, "neighbours": 1, "J_meV": 10.3}, {"pair": "Co–Co", "distance_Å": 6.37, "neighbours": 4, "J_meV": 8.8}, {"pair": "Co–Co", "distance_Å": 9.52, "neighbours": 2, "J_meV": 2.0}, {"pair": "Co–Co", "distance_Å": 9.52, "neighbours": 8, "J_meV": -0.1}, {"pair": "Co–Co", "distance_Å": 9.56, "neighbours": 4, "J_meV": 2.3}, {"pair": "Co–Co", "distance_Å": 9.56, "neighbours": 4, "J_meV": -0.1}]}, "structure": {"cell": {"a": 3.187, "c": 9.505}, "sites": [["Sc", "1a", 0, 0, 0], ["Sc", "2g", 0, 0, 0.3243], ["Co", "2h", 0.5, 0.5, 0.1681], ["Cu", "1d", 0.5, 0.5, 0.5]], "relaxed_in": "r²SCAN", "starting_structure": "a calculated one from the Alexandria database"}, "ground_state": {"method": "r²SCAN", "program": "dft", "energy_above_hull_meV_per_atom": 0, "magnetic_order": "ferromagnetic", "kind_of_order_is_decided_in_this_method": false}, "notes_on_the_results": {"notes": ["In this calculation it is a metal. The moments on Sc1 (0.52 μB) and Sc2 (0.32 μB) count as induced, and not as spins. Induced moments are by Hirshfeld's partitioning. The spins of Co are given the atoms' own moments, by Hirshfeld's partitioning, since the DFT code's figure for the moment that turns with each is much smaller, or of the other sign. The magnons depend on that choice, and are rough.", "All of one atom's couplings add up to: Co +195 meV. The model fades them out between 12 and 24 Å, and each sum is of the faded ones, though the chief couplings are given whole.", "In the model this order is stable against every small turn, so no spiral, canting or other order lies lower.", "Moments this small change their size as they turn, which the model leaves out, so the temperatures may be wrong by a factor of two or more.", "The magnons are from linear spin-wave theory without anisotropy, and the stiffness D of ħω = Dq² is 1950 meV Å², the geometric mean of three principal values that run from 940 to 2800. That is an exchange stiffness A of 8.5 pJ/m. The stiffness is for the crystal's own net moment, which is 0.47 times the sum of the model's spins. With the two so far apart, neither stiffness is given as a value. The higher magnons would be broadened by the electrons' spin flips. The model holds these small moments at a fixed size, so its magnons may be far off.", "The response is on a k-mesh of 972 points, with a smearing of 0.1 eV.", "A metal's distant couplings converge slowly. In our test on 142 metals of up to 16 atoms, by the force theorem, a k-mesh 1.5 times as fine, with the couplings faded out by 36 Å, changed the mean-field temperature by a median 1%. It changed those stiffnesses and magnon speeds that we would give as values by a median 3%, and one in ten by over 14%, and it reversed the order's stability against small turns in 9 of the metals.", "The remaining notes are on the crystal's structure and ground state.", "The magnetic order is undecided, since the lowest states are too close to rank with confidence."]}, "run_times": {"this_property": ["r²SCAN single point (6 atoms, 144 k-points, spin-polarised, light settings): 8 s on 4 vCPUs (Intel Xeon).", "r²SCAN single point with exchange couplings (6 atoms, 972 k-points, spin-polarised): 5.5 min on 4 vCPUs (Intel Xeon).", "UppASD, classical Heisenberg Monte Carlo temperature scan with the model's ground state and spin waves (2 spins and 1,205 couplings per cell, supercells of some thousands of spins): 5.6 min on 4 vCPUs (Intel Xeon).", "Together these used 45 vCPU-minutes."]}}